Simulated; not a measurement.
{"formula": "Pd2Sb", "space_group": "Cmc2_1", "property": "surface energy and work function", "of": {"face": "(1 3 0)", "termination": "Pd, with Sb at 0.26 Å, Sb at 0.44 Å, Pd at 0.70 Å and Pd at 1.07 Å beneath it as cut"}, "method": {"name": "r²SCAN on a slab", "program": "our DFT code", "known_error": "In our r²SCAN tests, work functions were 0.2 eV too low on average and up to 0.7 (37 faces of 16 crystals), and five elements' mean surface energies within 21% of measurement; compounds' are untested."}, "notes": ["The surface stress is rough: in our test on one face of a metal, it went from 0.8 to 1.9 N/m with the mesh and the thickness.", "The cut parts a slightly buckled plane of atoms, and a face that ends in the whole plane can have very different values.", "The cut breaks 21.2 Pd–Sb (2.64 to 3.31 Å) and 14.1 Pd–Pd (2.91 to 3.05 Å) bonds per nm², for the two new faces together.", "The slab is bare and stoichiometric. A learned potential (PET-OMat) chose its cut and starting positions, from which r²SCAN relaxed it. A reconstruction may have been missed, and no other thickness was tried.", "The values leave out spin–orbit coupling."], "structure": {"cell": {"a": 3.459, "b": 17.542, "c": 6.958}, "sites": [["Pd", "4a", 0, 0.0384, 0], ["Pd", "4a", 0, 0.1752, 0.3969], ["Pd", "4a", 0, 0.3298, 0.5506], ["Pd", "4a", 0, 0.4135, 0.1772], ["Sb", "4a", 0, 0.2048, 0.7768], ["Sb", "4a", 0, 0.4426, 0.806]], "relaxed_in": "r²SCAN", "starting_structure": "a calculated one from the Materials Project", "slab": {"atoms": 48, "thickness_A": 11.9, "surface_cell": {"a": 6.96, "b": 10.19, "gamma": 90.0}}}, "values": {"surface_energy_J_per_m2": 0.93, "work_function_eV": 4.69, "tensile_surface_stress_averaged_over_directions_N_per_m": 0.5, "outer_atoms_move_out_from_slab_middle_A": {"Pd": -0.42}}, "ground_state": {"method": "r²SCAN", "program": "our DFT code", "energy_above_hull_meV_per_atom": 0, "magnetic_order": "none"}, "notes_on_the_results": {"notes": ["The remaining notes are on the crystal's structure and ground state.", "An estimate puts this formula's other structure higher. It rests on a stored DFT result in ABINIT's r²SCAN, shifted by a fit to the scale of our DFT code's r²SCAN. Only the shift depends on a structure that a learned potential relaxed."]}, "run_times": {"this_property": ["The learned potential PET-OMat, first guess at the structure, which DFT may not use (12 atoms): 7 s on 4 vCPUs (AMD EPYC).", "The learned potential PET-OMat, screening and relaxations of candidate slabs, 4 runs (at most 112 atoms): from 31 s (1 face) to 5.5 min (15 faces) on 16 vCPUs (AMD EPYC), summing to 7.8 min.", "Our DFT code, r²SCAN relaxation in a fixed cell, 4 runs (cell with vacuum): from 51 s (24 atoms, 66 k-points, 5 steps) to 6.3 min (48 atoms, 24 k-points, 17 steps) on 16 vCPUs (AMD EPYC), summing to 12 min.", "Our DFT code, r²SCAN single point, 7 runs: from 45 s (12 atoms, 1,056 k-points) to 3.0 min (72 atoms, 32 k-points, cell with vacuum) on 16 vCPUs (AMD EPYC), summing to 11 min.", "Together these used 8.4 vCPU-hours.", "These runs were for 4 cuts of its faces together."]}}